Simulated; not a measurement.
{"material": "ZrO2 with Ga on 6.25% of the cation sites and compensating vacancies on 1.56% of the O sites, as a (001) film at +2% biaxial strain", "series": ["Fluorite oxides with 2 Ga on cation sites and 1 anion vacancy, in a cell of 32 formula units, as a (001) film at +2% strain: the host changes", "ZrO2 with 2 X on cation sites and 1 anion vacancy, in a cell of 32 formula units, as a (001) film at +2% strain: the element X changes", "ZrO2 with 2 Ga on cation sites and 1 anion vacancy, in a cell of 32 formula units, as a (001) film: the strain changes", "ZrO2 with 2n Ga on cation sites and n anion vacancies, in a cell of 32 formula units, as a (001) film at +2% strain: the number n changes"], "method": "Plane-wave PAW DFT in our DFT code, with static nuclei, in a neutral periodic cell of 32 formula units, Zr30Ga2O63. Structures were searched with the learned potential PET-MAD, which also proposed the steps, and relaxed on r²SCAN+rVV10's forces at the k-point (¼, ¼, ¼). Values in r²SCAN, PBEsol and LDA are each relaxed again in that functional, on its own lattice, and HSE06's are single points on the r²SCAN+rVV10 structures. Energies, gaps and charges are taken on four k-points that include Γ, after a search for lower electronic states, which also tries spin in the main method, and in the others if the gap is narrow. A gap is between the last filled and the first empty level there, a defect's included. The smooth cutoff is centred at 570 eV, or 510 eV in HSE06. The film is a bulk cell with no surfaces, whose plane is held at this strain from the same composition's stress-free polar phase (positive is tensile). It can stretch and shear out of that plane. The polar phase's long axis is a, its polar and spacer layers alternate along b, and its polar axis is c. Space groups are those of the pure oxides. The starting state was tested for a plateau by relaxing its atoms further, towards 0.001 eV/Å, and then its cell if they moved, and any fall of over 0.5 meV per formula unit was kept. The reversed states and any minimum on a route weren't tested so. The cations are in one fixed quasi-random arrangement. Coordinations are Hoppe's effective ones, with their weighted bond lengths. The dopants' and vacancies' sites aren't searched again in the reversed state, so it can differ in energy. Uniform reversal is a climbing elastic band on which the rows of anions along c are held in step, as is the ions' net shift along a and b. The atoms are otherwise free. A barrier is its top over the starting state. That top wasn't tested for a second unstable direction, so a lower way may lie beside it. The polarisation is half the charge that a reversal moves along c, by Berry phases. Those phases, and the images' and the reversed state's energies, are at (¼, ¼, ¼). The steepest slope is the field along c at which the band's own path would run downhill throughout. Nothing is relaxed in a field, so it only estimates the intrinsic coercive field. Real films switch by nuclei and moving walls, at lower fields. The free path holds no atoms, and its barrier depends on the cell's size. It was searched with PET-MAD, on which its way between the saddles rests. The other methods have only the saddle that is highest in the main one.", "known_errors": ["The checks against measurements give mean differences, for r²SCAN+rVV10 unless another method is named. Our marks were set beforehand. A value's is in brackets, and changes between compositions or stresses have to be within 50% of their size, with 80% going the right way.", "The polarisation by the tetragonal route, against spontaneous ones inferred from Y-doped HfO2 films: 12% off on 3 values (mark 20%). This met our marks.", "That polarisation, against √3 times the remanent one of (111) HfO2 films with Ce, Y or Zr: 2.1 times as large on 5 values (mark 20%); the changes are 46% off; 2 of 2 go the right way. This missed our marks. A remanent value counts only the part of a film that is polar and switches.", "The steepest slope of a uniform reversal's energy against its polarisation, on the route where it's least, against the coercive fields along c of (111) HfO2 films with Ce, Y or Zr: 7.7 times as large on 5 values (mark 50%). This missed our marks. Films switch by nuclei and moving walls.", "Barriers have no measured values. Other dopants weren't checked, nor the effects of vacancies or strain.", "VASP's r²SCAN+rVV10 differs by 4% on 22 barriers (of 74 meV per formula unit on average).", "In undoped crystals, on 24 barriers (of 106 meV per formula unit on average), the differences from the RPA are 5% for r²SCAN+rVV10, 7% for r²SCAN, 5% for PBEsol, 9% for LDA and 12% for HSE06.", "The free path is searched twice, the second time harder, and the lower sound one is kept. ", "Our DFT code warns that the Berry phases' mesh is coarse, but 2×2×4 k-points changed 15 polarisations by 0.3% at most.", "Another quasi-random arrangement of the dopants changed 48 uniform barriers by 11% on average, and 37 meV per formula unit at most."], "starting_state": {"r²SCAN+rVV10": {"a_b_c_A": [5.366, 5.152, 5.021], "angles_deg": [90.3, 89.9, 90.0], "volume_per_cation_site_A3": 34.7, "by_element": {"Ga": {"coordination": 4.6, "bond_A": 1.945, "bader_charge_e": 1.99}, "Zr": {"coordination": 6.3, "bond_A": 2.145, "bader_charge_e": 2.69}, "O": {"coordination": 3.2, "bond_A": 2.133, "bader_charge_e": -1.34}}, "mean_anion_shifts_from_fluorite_A": {"tetragonal_along_a": 0.383, "polar_along_c": 0.214, "antipolar_along_c": 0.227}, "mean_stress_in_the_plane_GPa": 7.2}, "gap_eV": {"r²SCAN+rVV10": 3.92, "HSE06": 5.04}}, "uniform_reversal": {"by the tetragonal structure": {"motion": "The threefold oxygens go back through their fluorite sites, and the same layers end polar.", "no_band_to_a_reversed_state": "In r²SCAN+rVV10 the reversed state relaxed to a structure nearer to the tetragonal phase. It ended 0.42 Å rms from the pure tetragonal phase, with 6 atoms over 0.7 Å from its sites, and 28% of the way to the antipolar phase."}, "with the layers changing roles": {"motion": "The spacer layers turn polar as the polar ones turn into spacers. Halfway is the Pbcn structure, or the tetragonal one where the antipolar shift vanishes.", "no_band_to_a_reversed_state": "In r²SCAN+rVV10 the reversed state relaxed to a structure nearer to the monoclinic phase. It ended 0.13 Å rms from the pure monoclinic phase, with 0 atoms over 0.7 Å from its sites, and 15% of the way to the tetragonal phase."}, "across the cation planes": {"motion": "The threefold oxygens go on through a plane of cations, by the Pbcm structure. That moves charge the opposite way to the other two routes.", "barrier_meV_per_formula_unit": {"r²SCAN+rVV10": 149.1, "r²SCAN": 169.9, "PBEsol": 147.5, "LDA": 133.1, "HSE06": 191.5}, "polarisation_uC_per_cm2": {"r²SCAN+rVV10": 74.8, "r²SCAN": 76.9, "PBEsol": 73.6, "LDA": 72.1}, "steepest_slope_as_a_field_there_and_back_MV_per_cm": {"r²SCAN+rVV10": [15.8, 13.9], "r²SCAN": [17.1, 15.0], "PBEsol": [15.9, 14.1], "LDA": [15.6, 13.9]}, "reversed_state's_energy_meV_per_formula_unit": {"r²SCAN+rVV10": 8.5, "r²SCAN": 8.0, "PBEsol": 7.3, "LDA": 7.9}, "r²SCAN+rVV10": {"anions'_mean_travel_against_the_cations_A": 0.8, "effective_charge_of_an_anion_over_that_travel_e": -2.06, "images": {"charge_switched_uC_per_cm2": [0.0, 8.7, 19.4, 34.7, 53.5, 76.0, 96.0, 114.6, 130.0, 141.4, 149.5], "energy_meV_per_formula_unit": [0.0, 8.3, 38.8, 88.8, 130.1, 149.1, 132.3, 92.4, 48.3, 17.1, 8.5], "largest_force_left_eV_per_A": 0.04}}, "top": {"r²SCAN+rVV10": {"a_b_c_A": [5.366, 5.152, 4.87], "angles_deg": [89.7, 90.0, 90.0], "volume_per_cation_site_A3": 33.65, "by_element": {"Ga": {"coordination": 5.2, "bond_A": 2.008, "bader_charge_e": 1.97}, "Zr": {"coordination": 6.4, "bond_A": 2.162, "bader_charge_e": 2.68}, "O": {"coordination": 3.2, "bond_A": 2.14, "bader_charge_e": -1.34}}, "mean_anion_shifts_from_fluorite_A": {"tetragonal_along_a": 0.369, "polar_along_c": 0.602, "antipolar_along_c": 0.601}, "mean_stress_in_the_plane_GPa": 10.5}, "gap_eV": {"r²SCAN+rVV10": 3.54, "HSE06": 4.68}}}}, "lowest_free_path_found": {"search": "PET-MAD relaxed 2 paths, towards 1 reversed state. The one that was kept, by its r²SCAN+rVV10 top, began as the route across the cation planes, taken by single rows of oxygen. It has 8 high summits in PET-MAD, of which r²SCAN+rVV10 refined 1.", "barrier_meV_per_formula_unit": {"r²SCAN+rVV10": 48.3, "r²SCAN": 50.3, "PBEsol": 41.5, "LDA": 42.1, "HSE06": 51.4}, "PET-MAD": {"deepest_well_on_the_way_under_both_polar_states_meV_per_formula_unit": 32}, "r²SCAN+rVV10": {"barrier_eV_per_cell": 1.55, "barrier_over_the_lowest_uniform_one": 0.32, "rows_of_oxygen_at_the_top": {"under a fifth of the way": 4, "on their way": 4, "over four fifths of the way": 0}}, "top": {"r²SCAN+rVV10": {"a_b_c_A": [5.366, 5.152, 5.032], "angles_deg": [87.0, 89.6, 90.0], "volume_per_cation_site_A3": 34.73, "by_element": {"Ga": {"coordination": 4.9, "bond_A": 1.986, "bader_charge_e": 1.99}, "Zr": {"coordination": 6.5, "bond_A": 2.151, "bader_charge_e": 2.68}, "O": {"coordination": 3.3, "bond_A": 2.14, "bader_charge_e": -1.34}}, "mean_anion_shifts_from_fluorite_A": {"tetragonal_along_a": 0.364, "polar_along_c": 0.387, "antipolar_along_c": 0.389}, "mean_stress_in_the_plane_GPa": 8.3}, "gap_eV": {"r²SCAN+rVV10": 4.04, "HSE06": 5.15}}}, "changes": {"from": "ZrO2 with Ga on 6.25% of the cation sites and compensating vacancies on 1.56% of the O sites, as a (001) film at 0% biaxial strain", "the barrier to uniform reversal across the cation planes, in meV per formula unit": {"r²SCAN+rVV10": 20.3, "r²SCAN": 26.6, "PBEsol": 17.2, "LDA": 7.8, "HSE06": 28.5, "methods_agree_on_the_sign": "yes"}, "the barrier on the lowest free path found, in meV per formula unit": {"r²SCAN+rVV10": 25.6, "r²SCAN": 29.9, "PBEsol": 18.8, "LDA": 17.7, "HSE06": 31.8, "methods_agree_on_the_sign": "yes", "note": "The two paths lead to different reversed states, by different routes, which the methods can rank differently."}, "the polarisation that reverses across the cation planes, in μC/cm²": {"r²SCAN+rVV10": 3.2, "r²SCAN": 3.8, "PBEsol": 2.9, "LDA": 0.9, "methods_agree_on_the_sign": "yes"}}, "r²SCAN+rVV10_structure_at_the_top_across_the_cation_planes": {"cell_A": [[10.733, 0.0, 0.0], [0.0, 10.303, 0.0], [-0.003, 0.054, 9.739]], "fractional_positions": {"Ga": "0.9936 0.0278 0.9759; 0.2347 0.5103 0.2226", "Zr": "0.0165 0.0019 0.4713; 0.9872 0.2428 0.2201; 0.9836 0.2349 0.7238; 0.0203 0.5056 0.9749; 0.0148 0.5101 0.4746; 0.9895 0.7423 0.2246; 0.9878 0.7430 0.7214; 0.2346 0.0123 0.2400; 0.2353 0.0095 0.7068; 0.2626 0.2315 0.9673; 0.2661 0.2496 0.4748; 0.2280 0.4979 0.7230; 0.2732 0.7201 0.9745; 0.2637 0.7312 0.4689; 0.5148 0.0097 0.9792; 0.5172 0.0097 0.4698; 0.4794 0.2475 0.2207; 0.4870 0.2393 0.7248; 0.5180 0.5020 0.9768; 0.5139 0.5161 0.4729; 0.4830 0.7429 0.2162; 0.4860 0.7398 0.7327; 0.7357 0.0110 0.2218; 0.7341 0.0099 0.7250; 0.7653 0.2425 0.9739; 0.7646 0.2417 0.4703; 0.7368 0.5125 0.2176; 0.7363 0.5102 0.7295; 0.7737 0.7487 0.9739; 0.7629 0.7363 0.4710", "O": "0.1223 0.1245 0.0946; 0.1254 0.1573 0.3490; 0.1240 0.1552 0.5963; 0.1219 0.1198 0.8489; 0.0657 0.4225 0.2162; 0.1921 0.4274 0.5049; 0.0469 0.4232 0.7272; 0.1936 0.4145 0.9474; 0.1304 0.6415 0.0980; 0.1273 0.6407 0.3459; 0.1234 0.6513 0.5975; 0.1260 0.6460 0.8473; 0.0588 0.9218 0.2562; 0.2056 0.9276 0.4701; 0.0592 0.9207 0.6837; 0.3694 0.1024 0.1007; 0.3764 0.1100 0.3494; 0.3778 0.1040 0.5960; 0.3726 0.0959 0.8492; 0.3038 0.3392 0.2300; 0.4444 0.3342 0.4731; 0.3059 0.3166 0.7223; 0.4421 0.3204 0.9752; 0.3745 0.5943 0.0997; 0.3720 0.6051 0.3450; 0.3734 0.6104 0.6023; 0.3765 0.5947 0.8511; 0.2988 0.8314 0.1921; 0.4379 0.8300 0.4631; 0.3011 0.8318 0.7632; 0.4459 0.8229 0.9806; 0.6233 0.1516 0.0989; 0.6238 0.1515 0.3476; 0.6249 0.1487 0.5986; 0.6234 0.1468 0.8500; 0.5580 0.4273 0.2107; 0.6905 0.4256 0.4740; 0.5561 0.4239 0.7359; 0.7003 0.4294 0.9743; 0.6275 0.6541 0.0962; 0.6233 0.6498 0.3455; 0.6232 0.6495 0.6003; 0.6268 0.6518 0.8508; 0.5536 0.9277 0.2227; 0.6940 0.9216 0.4736; 0.5547 0.9223 0.7233; 0.6942 0.9282 0.9764; 0.8719 0.1048 0.0977; 0.8740 0.1034 0.3473; 0.8732 0.1038 0.5975; 0.8725 0.1035 0.8487; 0.8079 0.3295 0.2189; 0.9413 0.3304 0.4680; 0.8053 0.3264 0.7293; 0.9484 0.3207 0.9777; 0.8795 0.6087 0.0960; 0.8744 0.6028 0.3456; 0.8733 0.6037 0.5993; 0.8784 0.6064 0.8509; 0.8090 0.8289 0.2105; 0.9384 0.8213 0.4691; 0.8089 0.8295 0.7385; 0.9696 0.8477 0.9745"}}, "run_times": ["tighter r²SCAN+rVV10 relaxations of the phases in our DFT code, 5 runs (95 atoms): 51 to 81 s each on 8 vCPUs (AMD EPYC, AMD EPYC 9755).", "one route's r²SCAN+rVV10 relaxations and elastic bands in our DFT code, with starts and steps from PET-MAD, 3 runs (95 atoms): 254 to 674 s each on 8 vCPUs (AMD EPYC 9755).", "a search for paths with PET-MAD, and its r²SCAN+rVV10 saddles in our DFT code, 2 runs (95 atoms): 660 to 1,098 s each on 16 vCPUs (Intel Xeon Platinum 8488C).", "r²SCAN+rVV10 single points in our DFT code, with a search for lower electronic states and Bader charges (95 atoms): 1,824 s on 8 vCPUs (AMD EPYC 9755).", "the phases, bands and saddle relaxed again in r²SCAN, in our DFT code, with steps from PET-MAD (95 atoms): 564 s on 8 vCPUs (AMD EPYC 9755).", "tighter r²SCAN relaxations of the phases in our DFT code (95 atoms): 297 s on 8 vCPUs (Intel Xeon 6975P-C).", "r²SCAN single points in our DFT code, with a search for lower electronic states (95 atoms): 535 s on 8 vCPUs (AMD EPYC 9755).", "the phases, bands and saddle relaxed again in PBEsol, in our DFT code, with steps from PET-MAD (95 atoms): 629 s on 8 vCPUs (AMD EPYC 9755).", "tighter PBEsol relaxations of the phases in our DFT code (95 atoms): 209 s on 8 vCPUs (AMD EPYC 9755).", "PBEsol single points in our DFT code, with a search for lower electronic states (95 atoms): 127 s on 8 vCPUs (Intel Xeon 6975P-C).", "the phases, bands and saddle relaxed again in LDA, in our DFT code, with steps from PET-MAD (95 atoms): 496 s on 8 vCPUs (AMD EPYC 9755).", "tighter LDA relaxations of the phases in our DFT code (95 atoms): 122 s on 8 vCPUs (AMD EPYC 9755).", "LDA single points in our DFT code, with a search for lower electronic states (95 atoms): 131 s on 8 vCPUs (AMD EPYC 9755).", "HSE06 single points in our DFT code, with a search for lower electronic states (95 atoms): 41 s on one H100.", "r²SCAN+rVV10 single points in our DFT code, with a search for lower electronic states and Berry phases (95 atoms): 526 s on 8 vCPUs (AMD EPYC 9755).", "r²SCAN single points in our DFT code, with a search for lower electronic states and Berry phases (95 atoms): 821 s on 8 vCPUs (Intel Xeon Platinum 8488C).", "PBEsol single points in our DFT code, with a search for lower electronic states and Berry phases (95 atoms): 165 s on 8 vCPUs (AMD EPYC 9755).", "LDA single points in our DFT code, with a search for lower electronic states and Berry phases (95 atoms): 217 s on 8 vCPUs (AMD EPYC 9755)."]}